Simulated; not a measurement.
{"formula": "CaGeO3", "space_group": "I4_1/a", "property": "point defect", "of": {"defect": "Ge vacancy", "site": ["Ge", "4b", 0, 0.25, 0.625]}, "method": {"name": "r²SCAN supercell at one k-point, searched from several starting structures in PBEsol, corrected for its size, and set against HSE06's band edges", "program": "VASP 6.6.1, with our DFT code for the band edges and the permittivity, and pydefect 0.10.1 for the correction", "known_error": "This sort of defect wasn't checked systematically, but donors' levels deeper than 0.1 eV were 0.4 eV from measured ones on average, and anion vacancies' 0.6 eV, and localised holes were up to 0.8 eV too deep; formation energies were 0.5 eV off for Schottky and Frenkel pairs, nearly all in halides, and a like calculation of neutral oxygen vacancies was 0.8 eV off."}, "notes": ["At a charge of −2 or above, the vacancy's holes can bond the anions around it in many ways. So further starting structures brought those anions together, or moved one towards the empty site. The most promising new structures, if any, were also relaxed in r²SCAN, and count where it finds them clearly lower. A still lower one isn't ruled out.", "The remaining notes are on the crystal's structure and ground state.", "The measured crystal that matches it was made under high pressure, and may be only metastable at normal pressure.", "The gap in r²SCAN is typically 20 to 30% too narrow, by our tests."], "caution": "Some of these results are doubtful; see the notes after them.", "structure": {"origin_choice": 2, "cell": {"a": 12.519, "c": 12.363}, "sites": [["Ca", "8c", 0, 0, 0], ["Ca", "8e", 0, 0.25, 0.373], ["Ca", "16f", 0.1244, 0.0034, 0.2473], ["Ge", "4a", 0, 0.25, 0.125], ["Ge", "4b", 0, 0.25, 0.625], ["Ge", "8d", 0, 0, 0.5], ["Ge", "16f", 0.1266, 0.0148, 0.7429], ["O", "16f", 0.0305, 0.0666, 0.8292], ["O", "16f", 0.0406, 0.1468, 0.5346], ["O", "16f", 0.0423, 0.4569, 0.3606], ["O", "16f", 0.0677, 0.3332, 0.0331], ["O", "16f", 0.1391, 0.4739, 0.5563], ["O", "16f", 0.1717, 0.0384, 0.0503]], "relaxed_in": "r²SCAN", "starting_structure": "a measured one from the Crystallography Open Database"}, "values": {"host_band_gap_eV": 4.58, "stable_charges": null, "transition_levels": [{"charges": "-2/-3", "above_valence_band_eV": null, "below_conduction_band_eV": null}, {"charges": "-3/-4", "above_valence_band_eV": 3.15, "below_conduction_band_eV": 1.43, "kind": "hole localised at the defect"}], "formation_energy_with_fermi_level_at_valence_band_top_eV": {"+2": 2.38, "+1": 3.82, "0": 5.49, "-1": 7.7, "-2": null, "-3": 12.11, "-4": 15.26}, "formation_energy_with_fermi_level_in_mid_gap_eV": 5.25, "growth_for_these_energies": {"favours_the_defect": "most", "chemical_potentials_from_elements_at_0_K_eV": {"Ge": -3.53}, "in_equilibrium_with": ["O₂ gas at 1000 K and 1 bar", "solid Ca₂GeO₄ from the Materials Project"]}, "opposite_growth": {"chemical_potentials_from_elements_at_0_K_eV": {"Ge": 0.0}, "in_equilibrium_with": ["elemental Ge"], "adds_to_formation_energy_eV": 3.53}, "unpaired_electrons": {"-3": 1, "-4": 0}}, "ground_state": {"method": "r²SCAN", "program": "our DFT code", "energy_above_hull_meV_per_atom": 0, "magnetic_order": "none"}, "notes_on_the_results": {"notes": ["Charges from +2 to −4 were calculated, in a supercell of 80 atoms whose images lie 10.8 Å apart. There, at one mean-value k-point, away from Γ, VASP relaxed 51 defect structures with PBEsol, and then, with r²SCAN, the best at each charge that the defect held. A relaxation stops, often at its first step in the second functional, once it is predicted to gain under 4 meV more in the first or 8 meV in the second, and that gain is counted. One that runs out of steps may have up to 50 meV left. The size correction (after Kumagai and Oba) uses a static permittivity of 10.0 to 10.4 by axis. Of three sites it is on the one that is lowest at a charge of −4, by 1.28 and 5.77 eV in PBEsol. Its other charges were started only there, and on another site its levels may differ. Of the four sites that Ge has, only three were calculated.", "Aligned by the mean electrostatic potential, HSE06's valence-band top lies 0.81 eV below r²SCAN's, and its conduction-band bottom 0.34 eV above r²SCAN's, whose gap is 3.42 eV with the supercell's settings. Unless it is said below, a deep level stays put while those edges move, so its depth changes by that edge's shift.", "The level (−2/−3) isn't given: a further hole may well be held like the one before it, but this method can't show how deeply. At the level (−3/−4) the hole is localised on a single O (one with 2 Ca and 1 Ge neighbours). Its energy is taken from the orbital that it empties, in the distorted cell with that orbital filled, since r²SCAN would spread it out, and moves with the valence-band top from r²SCAN to HSE06.", "At a charge of −4, its 4 nearest O (at first 1.78 Å away) move about 0.35 Å outwards. At a charge of −1, with one unpaired electron and 80% of the atoms' spin on two O, one O atom nearby moves 1.8 Å, into the empty site, and then has 1 O at 1.37 Å. At a charge of 0, with two unpaired electrons and 62% of the atoms' spin on two O, one O atom nearby moves 1.8 Å, into the empty site, and then has 1 O at 1.33 Å. At a charge of +1, with one unpaired electron and 76% of the atoms' spin on two O, one O atom nearby moves 1.7 Å, into the empty site, and then has 2 O at 1.32 to 1.48 Å, while one other O atom moves 1.0 Å towards the site. At a charge of +2, one O atom nearby moves 1.8 Å, into the empty site, and then has 2 O at 1.44 Å, while one other O atom moves 1.7 Å, and 4 atoms have between them formed 3 O–O bonds of 1.44 Å. At a charge of −3 the defect has the localised hole. 82% of its orbital is on one O. The O's bond to Ge, of 1.76 Å, lengthens by 0.09 Å, and its 2 bonds to Ca, of 2.26 to 2.29 Å, lengthen by between 0.14 and 0.20 Å.", "The following capture's numbers are only for information, and aren't settled, since it isn't known whether both of its states are stable. At a charge of 0 the defect can capture an electron from the conduction-band bottom, which frees 2.37 eV. The atoms then move, by 2.7 amu^½ Å in mass-weighted distance, and give 1.03 eV to phonons, so the emission peaks at 1.34 eV. Of that relaxation, 0.37 eV is the correction for the cell's size, mostly for the ions' polarisation beyond it. The motion and its forces are only those within the cell. By the forces that set off that motion, the phonons' mean energy is 60 meV, and so the Huang–Rhys factor is 17. That makes the band 0.58 eV wide at half its height in the cold, and 0.64 eV at 300 K. The two states' parabolas cross 0.44 eV up, which is the classical barrier to capture without light. Any error in HSE06's gap passes into these energies.", "These further numbers aren't settled. A state at a charge of −2 isn't counted, since this method can't put a further, loosely held hole on the same footing as the trapped first one. If it is counted, then by r²SCAN's own states, at +2, +1, 0, −1, −2, −3 and −4, without the trapped one, the metastable (−2/−3) lies 2.25 eV below the conduction-band bottom, and (−1/−3) lies 2.14 eV below the conduction-band bottom.", "With the Fermi level at the conduction-band bottom, Ca on Ge's site and a distant vacancy of Ca together cost 0.7 eV less, so there this vacancy may turn into such a pair. By this method a hole also traps itself in the perfect crystal, by 0.90 eV, so no more than the rest of its depth binds it to the defect. Whether a charge more positive than −2 is stable isn't known, since that turns on an energy that this method can't give.", "These numbers aren't settled, and are only for information. The charges that came out stable are +2, +1, 0, −1, −3 and −4. With the Fermi level at the valence-band top, the formation energy came out at 11.86 eV or less at a charge of −2. A bound isn't a run's energy, but that of the next charge with a weakly bound carrier added. Counted from the valence-band top, the runs put the level (+2/+1) at 1.44 eV, the level (+1/0) at 1.66 eV, the level (0/−1) at 2.21 eV and the level (−1/−3) at 2.21 eV.", "O₂ is taken as no richer than at 1000 K and 1 bar, and all else is at 0 K. With the Fermi level less than 0.76 eV below the conduction-band bottom its energy is below zero, so it would form until it had pushed the Fermi level back.", "The size correction reaches 3.8 eV, so the energy at a charge of −4 is less sure. Each charge's spin was chosen at a k-point that splits degenerate levels, and in PBEsol unless another came close there, so a higher one may be the true one. Only the nearest neighbours are listed, so longer bonds may be left out. HSE06 often makes so wide a gap too narrow, by a few tenths of an eV or, in the widest, by over 2 eV, so levels may lie further from one edge or both than is given, and one just inside the true gap may be missed. The edges' error also passes into the formation energies of charged states, and of those with a shallow or localised carrier."]}, "run_times": {"this_property": ["Our DFT code, r²SCAN single point (80 atoms, 16 k-points): 16 s on 16 vCPUs (AMD EPYC).", "Our DFT code, HSE06 single point (80 atoms, 4 k-points): 3.2 min on 32 vCPUs (AMD EPYC).", "Our DFT code, r²SCAN single point with band energies (80 atoms, 3×3×3 k-mesh, bands at 4 k-points): 24 s on 16 vCPUs (AMD EPYC).", "Our DFT code, r²SCAN DFPT Γ-point phonons, permittivity and Born charges with their ground state (80 atoms, 16 k-points, further k-points of its own for the field's response): 5.7 min on 16 vCPUs (AMD EPYC).", "pydefect, finite-size charge corrections, 51 runs: 2 to 3 s each on 4 vCPUs, summing to 2.0 min.", "Its runs, timed or not, include those on the perfect crystal, and any on an element, but not those behind its hull of competing phases."]}}